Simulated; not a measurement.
{"formula": "Nb3Cu3C", "space_group": "Fd-3m", "property": "Bader charges", "method": {"name": "r²SCAN, with Bader's analysis of the density", "program": "our DFT code", "known_error": "In our tests on over 100 crystals, our DFT code's and VASP's mean charges of an element differed by 0.01 e in the median, and by about 0.3 e at most, in perchlorates, where our DFT code's match a calculation with all the electrons."}, "notes": ["Sites are numbered by element in the order of the structure's list, and are given only where an element's atoms differ by 0.05 e or more.", "A Bader charge is not an oxidation state: in a salt it's usually smaller, and in an alloy it also counts how the atoms share the space.", "Our own script averages the atoms' charges, and gives any maximum of the density on a bond between two like atoms of a non-metal or metalloid to those atoms.", "Electrons between the atoms, as in an electride, count as an atom's unless the density has a maximum there."], "values": {"mean_charges_e": {"Nb": 1.12, "Cu": -0.46, "C": -1.98}, "charges_of_unlike_sites_e": {"Cu1": -0.42, "Cu2": -0.48}, "mean_basin_volumes_Å3": {"Nb": 14.3, "Cu": 13.9, "C": 10.9}}, "structure": {"origin_choice": 2, "cell": {"a": 11.521}, "sites": [["Nb", "48f", 0.4409, 0.125, 0.125], ["Cu", "16c", 0, 0, 0], ["Cu", "32e", 0.2054, 0.2054, 0.2054], ["C", "16d", 0.5, 0.5, 0.5]], "relaxed_in": "r²SCAN", "starting_structure": "a calculated one from the Alexandria database"}, "ground_state": {"method": "r²SCAN", "program": "our DFT code", "energy_above_hull_meV_per_atom": 41, "magnetic_order": "none"}, "run_times": {"this_property": ["Our DFT code, r²SCAN single point with Bader charges (28 atoms, 6×6×6 k-mesh): 1.8 min on 4 vCPUs (Intel Xeon)."]}}